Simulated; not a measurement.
{"formula": "CoV2F9", "space_group": "C2", "property": "phonon spectrum", "method": {"name": "harmonic phonons by finite displacements in r²SCAN+U", "program": "Our DFT code for the forces and phonopy 4.13 for the interpolation, with our own scripts for the force constants and sums", "known_error": "In our tests of r²SCAN, 11 of 136 crystals with a measured structure had an imaginary mode, and in 7 crystals whose lowest mode was at 20i to 73i cm⁻¹, VASP's lay within 9 cm⁻¹ of it."}, "notes": ["The force constants are from frozen waves at 6 distinct wavevectors, on a superlattice that is at least 10 Å across. The softest waves were calculated again with more k-points.", "The electrons are smeared by 0.15 eV, which weakens any anomaly that comes from the Fermi surface.", "The zone's boundary is listed only where a wave doubles the cell.", "r²SCAN can invent an imaginary mode in a magnetic metal: in our test it gave a stable ferromagnet (hcp Co) a large one, in two programs.", "The k-points can move a metal's low modes far: in our tests a denser mesh raised one by half in one metal, and made a large imaginary one real in another.", "The dispersion's lines are in the reciprocal axes of the conventional cell, and run from Γ up to the wave that doubles the primitive cell. A point with * is interpolated, which is least sure for the lowest branches, and can make a real mode imaginary.", "A negative frequency is an imaginary one.", "Wavevectors q are in the reciprocal axes of the conventional cell.", "The remaining notes are on the crystal's structure and ground state.", "r²SCAN+U can choose the wrong magnetic order, or give one to a crystal that really has none.", "With a U, an order of the d orbitals can distort a crystal far more than it really does."], "caution": "Some of these results are doubtful; see the notes after them.", "structure": {"cell": {"a": 9.477, "b": 5.459, "c": 6.663, "beta": 90.05}, "sites": [["Co", "2a", 0, 0, 0], ["V", "4c", 0.1674, 0.4992, 0.3323], ["F", "2b", 0, 0.4885, 0.5], ["F", "4c", 0.0861, 0.7514, 0.1812], ["F", "4c", 0.0875, 0.2686, 0.1719], ["F", "4c", 0.1715, 0.0106, 0.8223], ["F", "4c", 0.2456, 0.7337, 0.5082]], "relaxed_in": "r²SCAN+U (U = 2.3 eV on Co and 1 eV on V)", "starting_structure": "a calculated one, made by putting other elements into a structure from the Materials Project or the Crystallography Open Database and relaxing it with the learned potential PET-OMat"}, "values": {"has_imaginary_modes": true, "most_imaginary_frequency_cm-1": -53, "most_imaginary_at": "q = (0, 0, 1/2)", "highest_frequency_cm-1": 711, "optical_frequencies_at_gamma_cm-1": [54, 66, 72, 79, 88, 88, 133, 180, 186, 199, 216, 218, 221, 223, 232, 238, 263, 266, 273, 306, 317, 320, 331, 341, 357, 493, 513, 543, 552, 571, 572, 577, 706], "frequencies_at_zone_boundary_cm-1": {"q = (0, 0, 1/2)": [-53, -51, -47, 96, 97, 106, 108, 128, 132, 158, 175, 179, 187, 194, 198, 223, 227, 230, 265, 271, 271, 293, 298, 305, 345, 357, 363, 367, 493, 511, 525, 538, 549, 583, 589, 711], "q = (1/2, 1/2, 0)": [-52, 102, 106, 108, 110, 115, 138, 142, 154, 162, 166, 172, 185, 196, 206, 210, 222, 228, 238, 247, 267, 273, 283, 309, 367, 372, 375, 396, 445, 494, 528, 536, 559, 585, 592, 692], "q = (1, 0, 0)": [-48, 104, 104, 106, 112, 114, 138, 147, 160, 162, 162, 170, 179, 191, 202, 207, 210, 220, 241, 244, 260, 287, 293, 311, 318, 363, 372, 373, 488, 508, 528, 534, 553, 579, 589, 696], "q = (1/2, 1/2, 1/2)": [60, 70, 82, 86, 111, 112, 115, 129, 166, 168, 172, 187, 200, 204, 209, 212, 223, 226, 238, 244, 260, 263, 308, 316, 344, 365, 386, 408, 434, 495, 523, 547, 569, 573, 594, 687], "q = (1, 0, 1/2)": [64, 66, 85, 87, 100, 110, 118, 123, 165, 169, 173, 183, 191, 193, 208, 211, 216, 229, 236, 240, 263, 269, 285, 317, 320, 354, 363, 394, 492, 502, 519, 540, 572, 577, 600, 682]}, "dispersion_cm-1": {"(ζ, 0, 0)": {"ζ = 0": [0, 0, 0, 54, 66, 72, 79, 87, 88, 133, 180, 186, 199, 216, 218, 221, 223, 232, 238, 263, 266, 273, 306, 317, 320, 331, 341, 357, 493, 513, 543, 552, 571, 572, 577, 706], "ζ = 1/2*": [-10, 60, 74, 76, 87, 108, 111, 121, 123, 166, 173, 188, 197, 200, 205, 214, 218, 225, 251, 257, 260, 276, 283, 290, 309, 357, 361, 382, 490, 507, 531, 539, 565, 582, 588, 697], "ζ = 1": [-48, 104, 104, 106, 112, 114, 138, 147, 160, 162, 162, 170, 179, 191, 202, 207, 210, 220, 241, 244, 260, 287, 293, 311, 318, 363, 372, 373, 488, 508, 528, 534, 553, 579, 589, 696]}, "(0, ζ, 0)": {"ζ = 0": [0, 0, 0, 54, 66, 72, 79, 87, 88, 133, 180, 186, 199, 216, 218, 221, 223, 232, 238, 263, 266, 273, 306, 317, 320, 331, 341, 357, 493, 513, 543, 552, 571, 572, 577, 706], "ζ = 1/2*": [46, 53, 74, 101, 113, 122, 137, 143, 152, 169, 170, 175, 182, 199, 200, 210, 211, 235, 236, 259, 260, 287, 299, 311, 349, 367, 374, 394, 446, 496, 526, 542, 568, 578, 589, 692], "ζ = 1": [-48, 104, 104, 106, 112, 114, 138, 147, 160, 162, 162, 170, 179, 191, 202, 207, 210, 220, 241, 244, 260, 287, 293, 311, 318, 363, 372, 373, 488, 508, 528, 534, 553, 579, 589, 696]}, "(0, 0, ζ)": {"ζ = 0": [0, 0, 0, 54, 66, 72, 79, 87, 88, 133, 180, 186, 199, 216, 218, 221, 223, 232, 238, 263, 266, 273, 306, 317, 320, 331, 341, 357, 493, 513, 543, 552, 571, 572, 577, 706], "ζ = 1/4*": [-24, -20, -4, 55, 60, 79, 105, 107, 115, 172, 181, 189, 195, 199, 207, 211, 229, 230, 264, 266, 270, 282, 302, 303, 321, 347, 351, 362, 493, 511, 534, 543, 561, 580, 585, 708], "ζ = 1/2": [-53, -51, -47, 96, 97, 106, 108, 128, 132, 158, 175, 179, 187, 194, 198, 223, 227, 230, 265, 271, 271, 293, 298, 305, 345, 357, 363, 367, 493, 511, 525, 538, 549, 583, 589, 711]}}, "density_of_states": {"bin_width_cm-1": 40, "percent_of_modes": [1, 5, 11, 7, 12, 13, 10, 7, 4, 7, 1, 1, 4, 6, 8, 0, 0, 3], "percent_imaginary": 1.3}, "mean_frequency_cm-1": null, "zero_point_energy_meV_per_atom": null, "vibrational_entropy_J_per_K_mol_atoms": null, "isochoric_heat_capacity_J_per_K_mol_atoms": null}, "ground_state": {"method": "r²SCAN+U", "program": "our DFT code", "energy_above_hull_meV_per_atom": 31, "magnetic_order": "ferromagnetic"}, "notes_on_the_results": {"notes": ["There are imaginary modes at 3 of the 6 wavevectors that were calculated. The lowest calculated mode is 53i cm⁻¹ at q = (0, 0, 1/2). It has 100% of its kinetic energy on F. F moves furthest. So the crystal, as calculated, would distort at 0 K, unless zero-point motion prevents it. Heat can make such a structure stable, which harmonic phonons can't show.", "The sums over the modes don't count as values, since they need every mode to be real. With every imaginary mode, which is 1.3% of all, taken as a real one of the same size, the sums over the zone give a mean frequency of 283 cm⁻¹, a zero-point energy of 52.7 meV per atom, and at 298 K an entropy of 24.8 and a heat capacity of 20.8 J/(K·mol of atoms). The lowest gap in the spectrum runs from 600 to 676 cm⁻¹.", "It's calculated as a metal, without LO–TO splitting, so if the real crystal has a gap, the top of each band of modes may be too low.", "The forces are those of its calculated ferromagnetic order at 0 K.", "Its d or f orbitals are ordered, and how its modes split depends on which of their states the search found.", "The remaining notes are on the crystal's structure and ground state.", "The crystal's relaxation began in space group P-3m1 with 12 atoms in the primitive cell, and didn't keep that symmetry.", "The ground state's Fermi level lies about 0.3 eV below a gap of about 0.7 eV, with 1 hole between them for every 12 atoms.", "The crystal comes out as a metal with its U, which suits insulators: a U favours moments, and an order of charges or orbitals that would open a gap can be missed."]}, "run_times": {"this_property": ["Our DFT code, r²SCAN+U single point, 244 runs (spin-polarised): from 36 s (12 atoms, 384 k-points) to 5.8 min (24 atoms, 384 k-points) on 16 vCPUs (AMD EPYC), summing to 12 h.", "phonopy, phonon spectrum and thermal properties from given force constants (12 atoms): 2 s on 4 vCPUs (Intel Xeon).", "phonopy, phonon density of states from given force constants (12 atoms): 2 s on 4 vCPUs (Intel Xeon).", "phonopy, phonon dispersion from given force constants (12 atoms): 2 s on 4 vCPUs (Intel Xeon).", "Together these used 185 vCPU-hours."]}}